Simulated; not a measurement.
{"formula": "NdIr2", "space_group": "Fd-3m", "property": "relaxed structure and ground state", "method": {"name": "vdW-DF-cx", "program": "VASP 6.6.1", "in_general": "The crystal is relaxed with density functional theory in VASP, a plane-wave PAW code, using vdW-DF-cx, a nonlocal van der Waals functional, with spin. DFT starts from a learned potential's guess (PET-MAD or PET-OMat) where that lies near the starting structure, and from the starting structure too where the guess goes far. A few collinear magnetic orders are tried wherever a moment survives, and the relaxation keeps the starting symmetry unless such an order lowers it. All this is at 0 K, for perfectly ordered crystals, without zero-point energy, spin–orbit coupling or a Hubbard U. VASP gives the energies, forces and stresses, and our own optimiser moves the atoms and the cell, with the stress corrected for the finite cutoff.", "caveats": ["Holding 4f in the core can leave false steps in formation energy against La and Lu, which keep it in the valence. We haven't measured them in vdW-DF-cx. A frozen 4f shell overstates the lanthanides' contraction. In our r²SCAN tests against measured cells, insulators' volumes were typically 2% too large with Pr or Nd and 1 to 2% too small with Dy to Tm, against 0.5% too large with Y, La or Lu.", "Our PAW files hold the 4f electrons of Nd in the core, as those of a trivalent ion, so its 4f moments and levels are left out unless a method treats that shell by name."]}, "notes": ["Nd is calculated as trivalent, with its 4f electrons held in the core, so their moment and levels are left out.", "Holding 4f in the core can leave false steps in formation energy against La and Lu, which keep it in the valence. We haven't measured them in vdW-DF-cx. A frozen 4f shell overstates the lanthanides' contraction. In our r²SCAN tests against measured cells, insulators' volumes were typically 2% too large with Pr or Nd and 1 to 2% too small with Dy to Tm, against 0.5% too large with Y, La or Lu."], "values": {"volume_Å3_per_atom": 18.35, "density_g_per_cm3": 15.95, "formation_energy_eV_per_atom": -0.701, "band_gap_eV": 0.0, "magnetic_order_without_4f_moments": "none"}, "structure": {"origin_choice": 2, "cell": {"a": 7.608}, "sites": [["Nd", "8a", 0.125, 0.125, 0.125], ["Ir", "16d", 0.5, 0.5, 0.5]], "relaxed_in": "vdW-DF-cx", "starting_structure": "a measured one from the Crystallography Open Database", "before_relaxation": {"space_group": "Fd-3m", "origin_choice": 2, "cell": {"a": 7.605}, "sites": [["Nd", "8a", 0.125, 0.125, 0.125], ["Ir", "16d", 0.5, 0.5, 0.5]]}}, "measured": ["Measured at an unlisted temperature: a = 7.605 Å (Lawrence et al., Physical Review B 29, 568, 1984; COD 1538594). The relaxed volume is 0.1% larger."], "notes_on_the_results": {"notes": ["Relaxed NdIr₂: space group Fd-3m, 6 atoms in the primitive cell, 18.35 Å³ per atom, 15.95 g/cm³", "Neighbours: Nd has 12 Ir at 3.15 Å and 4 Nd at 3.29 Å. Ir has 6 Ir at 2.69 Å and 6 Nd at 3.15 Å [icosahedron].", "Formation energy: −0.701 eV per atom, from double hcp Nd (space group P6_3/mmc) and fcc Ir (space group Fm-3m).", "Magnetism: no moments. No lower state came from starting with parallel spins. Nd's 4f moment is left out, since its 4f electrons are held in the core.", "Band gap (vdW-DF-cx): none, so it is a metal. The density of states at the Fermi level, averaged over about 0.1 eV, is 0.42 per eV per atom."]}, "run_times": {"this_calculation": ["VASP, vdW-DF-cx single point, 4 runs (6 atoms): from 23 s (432 k-points) to 33 s (4×4×4 k-mesh, spin-polarised, light settings) on 16 vCPUs (AMD EPYC), summing to 1.9 min.", "The learned potential PET-OMat, finite-difference Hessian to precondition DFT's relaxation (6 atoms): 10 s on 4 vCPUs (AMD EPYC).", "VASP, vdW-DF-cx relaxation (6 atoms, 6×6×6 k-mesh, 3 steps): 1.7 min on 16 vCPUs (AMD EPYC).", "VASP, vdW-DF-cx single point with band energies (6 atoms, 432 k-points, bands at 45 k-points): 46 s on 16 vCPUs (AMD EPYC).", "Together these used 70 vCPU-minutes."]}}